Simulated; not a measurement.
{"material": "amorphous Al₀.₉Hf₀.₁O₁.₅₅ on InGaAs₂", "family": "amorphous insulators on silicon, germanium and other cubic channels", "design": {"channel": "InGaAs2", "host": "Al", "guest": "Hf", "share": 0.1, "nitrogen": 0}, "what": "one cell of amorphous Al₀.₉Hf₀.₁O₁.₅₅", "formula": "Al42Hf5O73", "method": "Quenched from the melt with the learned potential PET-MAD, which also gave the vibrations, and relaxed with its cell in r²SCAN (our DFT code). The gap with vibrations is from one snapshot, so its difference from the gap at rest is noisy. A gap is at Γ. It passes over one filled level for every 20 anions, and up to as many empty ones that are spread over fewer than ten atoms. Our DFT code is version 0.2.0, and VASP is version 6.6.1, in our patched build r10. PET-MAD gives forces in two ways, as the gradient of its energy and by a quicker direct prediction, which needn't agree with it. This cell was quenched with the gradient, and the glasses in the method's own check against measurements with the direct forces. The optical permittivity is from r²SCAN in VASP.", "check_against_measurements": {"summary": "This method failed its check, against internal photoemission from one group on 12 channels and photoemission from seven groups on silicon. Between channels, a change in the insulator's conduction edge over the channel's valence edge was 0.68 eV off (root mean square), where 0.5 was allowed and predicting no change gives 0.70. A change of insulator was 0.69 eV off for electrons, against 0.64, and 0.87 for holes, against 0.92. Without silica, both were about twice as far off as predicting no change. Against internal photoemission, the conduction edges of insulators other than silica lay 0.5 eV too low on silicon, on average, and 0.5 eV too high on germanium. Barriers for holes were 0.7 eV too high on average, and Al₂O₃'s and HfO₂'s on silicon 0.9 to 2.3 eV too high. Nine of the alloy channels weren't compared, SiGe among them. The channel's gap, which the barrier for electrons subtracts, is unchecked, as are the density, the permittivity and the bonds.", "properties": {}}, "caveats": ["By our own rule, a cell is partly crystallised if its cations' strongest Bragg peak is over half a perfect crystal's. Glassy ones have 0.15 to 0.4 of it, and some lie between.", "The hybrid's gaps of these glasses can miss those of real films by about 2 eV either way. Silica's is 9.9 eV against a measured 8.9 (Afanas'ev and Stesmans, 2000)."], "quench_ps": 13.8, "partly_crystallised": false, "density_g_cm3": 3.679, "optical_permittivity_zz": 2.751, "gap_ev": {"r2scan": 4.307, "hse06": 5.371, "dielectric_dependent_pbe0": 7.237, "dielectric_dependent_pbe0_with_vibrations": 6.992}, "cations": {"Al": {"anions_around": 4.429, "median_bond_angstrom": 1.802}, "Hf": {"anions_around": 6.4, "median_bond_angstrom": 2.13}}, "largest_force_left_ev_angstrom": 0.02, "structure_from_learned_potential": {"lattice_angstrom": [[11.374, 0.0, 0.0], [0.0, 11.374, 0.0], [0.0, 0.0, 11.374]], "sites_fractional": [["O", 0.7171, 0.5871, 0.2541], ["O", 0.3886, 0.0533, 0.5545], ["O", 0.1245, 0.6569, 0.3592], ["O", 0.7217, 0.9079, 0.8789], ["Al", 0.6579, 0.284, 0.4162], ["O", 0.04, 0.5561, 0.7293], ["Al", 0.5877, 0.5595, 0.8088], ["O", 0.7549, 0.52, 0.5763], ["Al", 0.5145, 0.2555, 0.2277], ["O", 0.111, 0.2997, 0.3082], ["O", 0.2746, 0.4483, 0.4402], ["O", 0.7701, 0.1799, 0.3953], ["Al", 0.6598, 0.0416, 0.8185], ["O", 0.1828, 0.1175, 0.1771], ["Al", 0.4879, 0.0616, 0.4258], ["O", 0.3406, 0.6367, 0.0397], ["Al", 0.7691, 0.4367, 0.2068], ["Al", 0.0941, 0.0268, 0.2597], ["Al", 0.2405, 0.811, 0.7786], ["Al", 0.4034, 0.8136, 0.2919], ["Al", 0.5771, 0.8411, 0.868], ["O", 0.3013, 0.1229, 0.7589], ["Al", 0.8781, 0.7841, 0.5127], ["Al", 0.164, 0.3442, 0.4433], ["O", 0.1912, 0.4896, 0.9224], ["Al", 0.3918, 0.999, 0.7027], ["Al", 0.0678, 0.904, 0.9294], ["O", 0.8639, 0.6654, 0.8933], ["Al", 0.0407, 0.7734, 0.1218], ["O", 0.2001, 0.2176, 0.5314], ["O", 0.5305, 0.2057, 0.3789], ["Al", 0.9881, 0.3322, 0.2143], ["O", 0.9641, 0.4468, 0.9261], ["O", 0.7303, 0.0417, 0.1731], ["O", 0.6198, 0.0112, 0.5083], ["O", 0.3056, 0.6421, 0.5433], ["Al", 0.7678, 0.7328, 0.2256], ["Al", 0.3546, 0.5538, 0.1655], ["O", 0.5131, 0.9278, 0.3394], ["O", 0.324, 0.5018, 0.7435], ["O", 0.0201, 0.8473, 0.4728], ["O", 0.3313, 0.7112, 0.8445], ["Al", 0.7399, 0.3924, 0.6678], ["Al", 0.2625, 0.0879, 0.4656], ["O", 0.951, 0.0593, 0.3083], ["O", 0.5396, 0.2972, 0.0739], ["O", 0.8526, 0.2694, 0.1921], ["O", 0.8457, 0.9473, 0.5215], ["O", 0.1237, 0.3093, 0.732], ["O", 0.5304, 0.742, 0.2297], ["O", 0.5058, 0.091, 0.1592], ["Al", 0.1358, 0.8164, 0.3777], ["Hf", 0.341, 0.8125, 0.0158], ["O", 0.8911, 0.3642, 0.6761], ["O", 0.1355, 0.0189, 0.4165], ["O", 0.6499, 0.3584, 0.279], ["O", 0.0393, 0.3961, 0.5169], ["O", 0.1006, 0.873, 0.2364], ["O", 0.5842, 0.136, 0.9022], ["Hf", 0.609, 0.9218, 0.1717], ["Al", 0.8205, 0.1301, 0.2563], ["Al", 0.0065, 0.2765, 0.6211], ["Hf", 0.9311, 0.5355, 0.5773], ["O", 0.5441, 0.5506, 0.4312], ["Al", 0.6303, 0.6254, 0.539], ["O", 0.0834, 0.3337, 0.0935], ["Al", 0.2651, 0.2507, 0.676], ["O", 0.5484, 0.5576, 0.6601], ["O", 0.5299, 0.951, 0.7618], ["O", 0.5128, 0.7742, 0.5146], ["O", 0.1611, 0.8219, 0.0243], ["O", 0.9228, 0.4694, 0.2499], ["O", 0.0708, 0.6143, 0.1299], ["O", 0.2464, 0.4489, 0.1602], ["Hf", 0.3965, 0.4846, 0.5942], ["O", 0.3427, 0.1219, 0.0102], ["Al", 0.4951, 0.1598, 0.0152], ["Al", 0.8045, 0.8022, 0.9612], ["Al", 0.5621, 0.5966, 0.2836], ["Al", 0.8237, 0.5058, 0.9234], ["O", 0.5015, 0.5065, 0.1685], ["O", 0.7232, 0.7495, 0.5124], ["O", 0.7219, 0.7904, 0.0894], ["Al", 0.3414, 0.0811, 0.1841], ["Al", 0.629, 0.8621, 0.4457], ["O", 0.6783, 0.2897, 0.57], ["Al", 0.1225, 0.4845, 0.0621], ["O", 0.0844, 0.804, 0.8021], ["Al", 0.0804, 0.4371, 0.8226], ["O", 0.6174, 0.6996, 0.8485], ["O", 0.9598, 0.1409, 0.5604], ["O", 0.2914, 0.8303, 0.4074], ["Al", 0.9768, 0.6897, 0.7811], ["Al", 0.983, 0.0082, 0.4666], ["O", 0.3482, 0.0753, 0.343], ["Al", 0.2485, 0.0735, 0.8992], ["O", 0.4907, 0.4987, 0.9161], ["O", 0.7562, 0.1098, 0.7285], ["Hf", 0.7665, 0.0998, 0.5613], ["O", 0.7155, 0.4638, 0.8104], ["O", 0.9184, 0.631, 0.4331], ["O", 0.9457, 0.852, 0.0077], ["O", 0.9197, 0.7321, 0.2208], ["Al", 0.9882, 0.6094, 0.2875], ["O", 0.7158, 0.8489, 0.3118], ["O", 0.0999, 0.0485, 0.9084], ["O", 0.3483, 0.903, 0.1716], ["Al", 0.3328, 0.5598, 0.8876], ["O", 0.3589, 0.2527, 0.2102], ["Al", 0.5684, 0.4434, 0.0411], ["Al", 0.2579, 0.5969, 0.4029], ["O", 0.3894, 0.3164, 0.6219], ["O", 0.306, 0.8692, 0.6532], ["O", 0.3493, 0.6452, 0.2893], ["Al", 0.3641, 0.7833, 0.539], ["O", 0.5106, 0.8738, 0.0042], ["O", 0.9093, 0.7089, 0.6467], ["O", 0.7289, 0.468, 0.0493], ["O", 0.2999, 0.9267, 0.8697], ["Al", 0.2127, 0.2879, 0.1815]]}, "structure_after_r2scan": {"lattice_angstrom": [[11.455, 0.025, -0.181], [0.025, 10.928, -0.126], [-0.181, -0.126, 11.518]], "sites_fractional": [["O", 0.7202, 0.5855, 0.2557], ["O", 0.3905, 0.0476, 0.5553], ["O", 0.1245, 0.6557, 0.3624], ["O", 0.7193, 0.914, 0.8852], ["Al", 0.6597, 0.2892, 0.4145], ["O", 0.0352, 0.559, 0.7346], ["Al", 0.5859, 0.552, 0.8083], ["O", 0.7548, 0.5231, 0.5816], ["Al", 0.5138, 0.2597, 0.2275], ["O", 0.1105, 0.2978, 0.3068], ["O", 0.2795, 0.4422, 0.4315], ["O", 0.7715, 0.1812, 0.3941], ["Al", 0.6593, 0.0483, 0.8166], ["O", 0.1846, 0.1156, 0.1756], ["Al", 0.4857, 0.0674, 0.4308], ["O", 0.3443, 0.6322, 0.032], ["Al", 0.7719, 0.4313, 0.2041], ["Al", 0.0971, 0.0322, 0.2623], ["Al", 0.2341, 0.8082, 0.7748], ["Al", 0.4014, 0.8093, 0.2938], ["Al", 0.5757, 0.8448, 0.8729], ["O", 0.3102, 0.1369, 0.7628], ["Al", 0.8778, 0.7856, 0.5092], ["Al", 0.162, 0.3448, 0.4429], ["O", 0.1898, 0.4775, 0.9199], ["Al", 0.3922, 0.0053, 0.7038], ["Al", 0.068, 0.9136, 0.9337], ["O", 0.861, 0.6722, 0.8933], ["Al", 0.0416, 0.7771, 0.1234], ["O", 0.1977, 0.2256, 0.5415], ["O", 0.5316, 0.2108, 0.377], ["Al", 0.9872, 0.3278, 0.2117], ["O", 0.966, 0.4519, 0.9325], ["O", 0.7255, 0.0393, 0.1702], ["O", 0.6202, 0.017, 0.512], ["O", 0.3121, 0.6357, 0.5452], ["Al", 0.7706, 0.7349, 0.2271], ["Al", 0.3527, 0.5523, 0.1595], ["O", 0.5099, 0.9279, 0.3447], ["O", 0.3207, 0.4483, 0.7343], ["O", 0.0227, 0.8485, 0.4758], ["O", 0.3164, 0.6921, 0.8308], ["Al", 0.7468, 0.391, 0.6697], ["Al", 0.2642, 0.0942, 0.4723], ["O", 0.9532, 0.0621, 0.3052], ["O", 0.5417, 0.2938, 0.0771], ["O", 0.848, 0.2692, 0.1901], ["O", 0.844, 0.9494, 0.5087], ["O", 0.1229, 0.3074, 0.7364], ["O", 0.5298, 0.7362, 0.2354], ["O", 0.5035, 0.0887, 0.1627], ["Al", 0.1382, 0.823, 0.3832], ["Hf", 0.3371, 0.8122, 0.0132], ["O", 0.8978, 0.3629, 0.6727], ["O", 0.1374, 0.021, 0.4175], ["O", 0.6511, 0.3614, 0.2778], ["O", 0.0425, 0.4021, 0.5173], ["O", 0.1064, 0.8728, 0.24], ["O", 0.5801, 0.1413, 0.9014], ["Hf", 0.6018, 0.9185, 0.1754], ["Al", 0.8173, 0.1277, 0.2564], ["Al", 0.0191, 0.2759, 0.619], ["Hf", 0.93, 0.5381, 0.5788], ["O", 0.5449, 0.5391, 0.4324], ["Al", 0.6268, 0.6287, 0.5433], ["O", 0.0771, 0.326, 0.0933], ["Al", 0.2804, 0.2828, 0.6897], ["O", 0.5466, 0.5528, 0.6602], ["O", 0.5288, 0.9515, 0.7625], ["O", 0.516, 0.7705, 0.5201], ["O", 0.1606, 0.8263, 0.0271], ["O", 0.9244, 0.4704, 0.2483], ["O", 0.0674, 0.6156, 0.1256], ["O", 0.2409, 0.4493, 0.1521], ["Hf", 0.4084, 0.4697, 0.5755], ["O", 0.3436, 0.1217, 0.0118], ["Al", 0.4955, 0.1527, 0.0164], ["Al", 0.8053, 0.8113, 0.9694], ["Al", 0.5682, 0.5863, 0.2851], ["Al", 0.8228, 0.5088, 0.9269], ["O", 0.4993, 0.5029, 0.1658], ["O", 0.723, 0.7493, 0.5108], ["O", 0.7213, 0.7876, 0.0905], ["Al", 0.3418, 0.0819, 0.1886], ["Al", 0.6289, 0.8636, 0.4458], ["O", 0.6804, 0.2902, 0.5677], ["Al", 0.1125, 0.4805, 0.0538], ["O", 0.0802, 0.8115, 0.8056], ["Al", 0.0718, 0.4334, 0.8229], ["O", 0.6114, 0.6968, 0.8528], ["O", 0.9612, 0.1402, 0.5592], ["O", 0.2944, 0.827, 0.4114], ["Al", 0.9704, 0.6974, 0.7833], ["Al", 0.9824, 0.0107, 0.462], ["O", 0.3444, 0.082, 0.3485], ["Al", 0.2509, 0.0813, 0.8951], ["O", 0.4888, 0.4869, 0.9087], ["O", 0.7559, 0.1139, 0.7289], ["Hf", 0.7689, 0.1058, 0.5626], ["O", 0.7186, 0.4599, 0.8108], ["O", 0.9166, 0.6328, 0.4333], ["O", 0.9472, 0.8641, 0.0134], ["O", 0.921, 0.7389, 0.2229], ["Al", 0.9877, 0.6127, 0.2917], ["O", 0.7136, 0.8515, 0.314], ["O", 0.1039, 0.0601, 0.906], ["O", 0.3504, 0.9002, 0.1724], ["Al", 0.3281, 0.539, 0.8758], ["O", 0.359, 0.2567, 0.2103], ["Al", 0.5679, 0.4424, 0.0386], ["Al", 0.2607, 0.5981, 0.4011], ["O", 0.4044, 0.2983, 0.5979], ["O", 0.3032, 0.8698, 0.6559], ["O", 0.3448, 0.6438, 0.2858], ["Al", 0.3682, 0.7844, 0.5438], ["O", 0.5071, 0.8767, 0.0051], ["O", 0.9094, 0.7177, 0.6462], ["O", 0.7279, 0.4687, 0.0474], ["O", 0.298, 0.9247, 0.869], ["Al", 0.2113, 0.2885, 0.1806]]}, "run_times": ["r²SCAN and HSE06 on the channel's crystal in our DFT code (8 atoms): 279 s on 16 vCPUs (AMD EPYC).", "melt and quench of the insulator on the channel with PET-MAD, 10 runs (263 atoms): 598 to 1,430 s each on 16 vCPUs (AMD EPYC, Intel Xeon).", "r²SCAN relaxation of the stack in our DFT code, 10 runs (263 atoms): 203 to 567 s each on 16 vCPUs (AMD EPYC, Intel Xeon).", "melt, quench and vibrations of the glass with PET-MAD, on its energy's gradient, 6 runs (120 atoms): 5,559 to 5,728 s each on 4 vCPUs (AMD EPYC).", "r²SCAN relaxation of the glass in our DFT code, 6 runs (120 atoms): 136 to 316 s each on 16 vCPUs (AMD EPYC, Intel Xeon).", "levels of the glass in our DFT code, once with HSE06 and twice with dielectric-dependent PBE0, 6 runs (120 atoms): 265 to 451 s each on 16 vCPUs (AMD EPYC, Intel Xeon)."]}